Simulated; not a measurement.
{"formula": "Cd3SnS2F6", "space_group": "C2/m", "property": "relaxed structure and formation energy", "method": {"name": "r²SCAN", "program": "dft", "known_error": "On oxides and halides in our tests, it missed measured formation enthalpies by 0.07 eV per atom and volumes by 1% on average. Its competing phases and elements may have used any of our builds. Put on one zero, their energies agreed within 0.13 meV per atom in nine of ten, but about one magnetic run in fifty ended in another state."}, "notes": ["A learned potential took the relaxation's first steps, and DFT finished it. No distortion of lower symmetry was looked for, except any that an order of spins or orbitals brings, so the crystal may be unstable against one.", "The values with spin–orbit coupling rest on a further run, with no atom moved. All the others leave it out.", "The hull is built from a list of measured and predicted phases of these elements, in the same method. Most of those were relaxed by a learned potential and then loosely by DFT, which in a few left the potential's cell as it was.", "A label such as Cd1 counts that element's sites, in the structure's order.", "Our list of phases has no other structure of this formula, so none was compared.", "The gap of a halide in r²SCAN is typically 25 to 35% too narrow, by our tests."], "values": {"formation_energy_eV_per_atom": -1.982, "energy_above_hull_meV_per_atom": 53, "cohesive_energy_eV_per_atom": 3.45, "band_gap_eV": 2.31, "gap_is_direct": false, "least_direct_gap_eV": 2.32, "density_g_per_cm3": 5.13, "volume_Å3_per_atom": 17.1, "magnetic_order": "none", "formation_energy_with_spin_orbit_eV_per_atom": -1.978, "band_gap_with_spin_orbit_eV": 2.32, "least_direct_gap_with_spin_orbit_eV": 2.32, "dimensions_of_bonding": 3, "is_polar": false, "nearest_neighbours_Å": {"Sn–F": 1.97, "Cd–S": 2.43}, "neighbours": {"Cd1": "2 S at 2.46 Å and 4 F at 2.52 Å", "Cd2": "2 S at 2.43 Å and 4 F (2 at 2.50 and 2 at 2.71 Å)", "Sn": "6 F (2 at 1.97 and 4 at 1.98 Å) [SnF₆ octahedron, angles 85 to 95°]", "S": "3 Cd (2 at 2.43 and 1 at 2.46 Å)", "F1": "1 Sn at 1.97 Å and 2 Cd at 2.50 Å", "F2": "1 Sn at 1.98 Å and 2 Cd at 2.52 and 2.71 Å"}, "shortest_distances_of_other_pairs_Å": {"Cd–Cd": 3.5, "Cd–Sn": 3.67}, "lowest_mixture_of_other_formulas": [{"formula": "CdSnF6", "space_group": "R-3", "share_of_atoms": 0.667, "formation_energy_eV_per_atom": -2.647, "structure_is_from": "the Materials Project"}, {"formula": "CdS", "space_group": "P6_3mc", "share_of_atoms": 0.333, "formation_energy_eV_per_atom": -0.81, "structure_is_from": "the Materials Project"}], "energy_above_that_mixture_meV_per_atom": 53}, "structure": {"cell": {"a": 12.899, "b": 7.002, "c": 4.55, "beta": 93.32}, "sites": [["Cd", "2a", 0, 0, 0], ["Cd", "4f", 0.25, 0.25, 0.5], ["Sn", "2d", 0, 0.5, 0.5], ["S", "4i", 0.1848, 0, 0.1677], ["F", "4i", 0.371, 0, 0.7135], ["F", "8j", 0.0646, 0.2919, 0.7418]], "relaxed_in": "r²SCAN", "before_relaxation": {"source": "a calculated one from the Alexandria database", "space_group": "C2/m", "cell": {"a": 13.108, "b": 7.107, "c": 4.76, "beta": 96.19}, "sites": [["Cd", "2a", 0, 0, 0], ["Cd", "4f", 0.25, 0.25, 0.5], ["Sn", "2d", 0, 0.5, 0.5], ["S", "4i", 0.1851, 0, 0.1737], ["F", "4i", 0.3741, 0, 0.7081], ["F", "8j", 0.0671, 0.2914, 0.7386]]}}, "notes_on_the_results": {"notes": ["Through its 2 S and 4 F, Cd1 shares corners with 8 Cd (Cd–S/F–Cd 115 to 119°) and 4 Sn. Through its 2 S and 4 F, Cd2 shares edges with 2 Cd and 2 Sn, and corners with 4 Cd (Cd–S/F–Cd 115 to 119°). Through its 6 F, Sn shares edges with 4 Cd, and corners with 4 Cd.", "The formation energy is relative to hcp Cd, grey Sn, orthorhombic S₈ and F₂ molecules.", "No moments survive from a start with parallel spins.", "The band gap is indirect, from a point near k = (0.28, 0, −0.01) to Γ. At their nearest, the two edges' k-points lie 0.14 Å⁻¹ apart. The least direct gap lies at Γ. Here k is in the reciprocal axes of the conventional cell."]}, "run_times": {"relaxation_and_ground_state": ["The learned potential PET-MAD, first guess at the structure, which DFT may not use (12 atoms): 9 s on 4 vCPUs (AMD EPYC).", "r²SCAN single point, 2 runs (12 atoms): 4 s (32 k-points) and 8 s (48 k-points, spin-polarised) on 4 vCPUs (AMD EPYC).", "r²SCAN relaxation (12 atoms, 48 k-points, 7 steps): 13 s on 4 vCPUs (AMD EPYC).", "r²SCAN relaxation (12 atoms, 192 k-points, 2 steps): 5 s on 16 vCPUs (AMD EPYC).", "r²SCAN single point with band energies (12 atoms, 48 k-points, bands at 108 k-points): 5 s on 16 vCPUs (AMD EPYC).", "r²SCAN single point with band energies (12 atoms, 48 k-points, bands at 15 k-points): 6 s on 4 vCPUs (AMD EPYC).", "r²SCAN+SOC single point with band energies (12 atoms, 32 k-points, bands at 12 k-points): 5 s on 16 vCPUs (AMD EPYC).", "Together these used 6.7 vCPU-minutes."]}}